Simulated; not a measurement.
{"formula": "Ga2GeS", "space_group": "I-42d", "property": "Seebeck coefficient against doping and temperature", "of": {"carriers": "electrons"}, "method": {"name": "Boltzmann equation at a constant relaxation time, on HSE06's bands with spin–orbit coupling, as our own script fitted them to its levels and r²SCAN's", "program": "The DFT code and BoltzTraP2 26.3.1"}, "notes": ["BoltzTraP2 interpolated the bands from 294 k-points that symmetry leaves distinct, and misses further points near the edges by about 2 meV.", "Each mass is that of one parabolic band with as many electrons and the same conductivity or Seebeck coefficient.", "The values without an axis are for grains of all orientations side by side.", "While one sign of carrier conducts, the coefficient depends on how the relaxation time changes with energy, and not on its length. The second set of values has scattering in proportion to the density of states, which in doped crystals missed measurements by more, nearly always falling short, and sometimes had the wrong sign.", "Doping only moves the Fermi level in the static crystal's bands, which is crude at 10²¹ per cm³. Phonon drag and polarons are left out, and whether the crystal can be so doped or so heated isn't calculated.", "The remaining notes are on the crystal's structure and ground state.", "The gap in r²SCAN is typically 20 to 30% too narrow, by our tests."], "caution": "Some of these results are doubtful; see the notes after them.", "values": {"net_doping_per_cm3": [1e+18, 1e+19, 1e+20, 1e+21], "seebeck_coefficient_microvolt_per_K": {"300 K": [-201, -67, -74, null], "600 K": [-302, -148, -131, null], "900 K": [-418, -254, -183, null]}, "seebeck_coefficient_with_scattering_by_density_of_states_microvolt_per_K": {"300 K": [-151, -34, 42, null], "600 K": [-233, -69, 47, null], "900 K": [-297, -117, 16, null]}, "seebeck_coefficient_by_axis_microvolt_per_K": {"a": {"300 K": [-201, -67, -73, null], "600 K": [-302, -146, -129, null], "900 K": [-415, -251, -183, null]}, "c": {"300 K": [-201, -67, -77, null], "600 K": [-304, -151, -133, null], "900 K": [-422, -258, -184, null]}}, "conductivity_over_relaxation_time_1e18_per_ohm_m_s": {"300 K": [0.27, 2.3, 14, null], "600 K": [0.24, 2.1, 14, null], "900 K": [0.2, 1.8, 13, null]}, "conductivity_over_relaxation_time_by_axis_1e18_per_ohm_m_s": {"a": {"300 K": [0.26, 2.3, 13, null], "600 K": [0.24, 2.1, 13, null], "900 K": [0.19, 1.7, 12, null]}, "c": {"300 K": [0.28, 2.4, 16, null], "600 K": [0.25, 2.2, 15, null], "900 K": [0.21, 1.9, 14, null]}}, "undoped_seebeck_coefficient_microvolt_per_K": {"900 K": -646}, "undoped_seebeck_coefficient_with_scattering_by_density_of_states_microvolt_per_K": {"900 K": -804}, "undoped_seebeck_coefficient_by_axis_microvolt_per_K": {"a": {"900 K": -645}, "c": {"900 K": -648}}, "undoped_conductivity_over_relaxation_time_1e18_per_ohm_m_s": {"900 K": 0.00059}, "undoped_conductivity_over_relaxation_time_by_axis_1e18_per_ohm_m_s": {"a": {"900 K": 0.00058}, "c": {"900 K": 0.00062}}, "undoped_carriers_of_each_sign_per_cm3": {"900 K": 2600000000000000.0}, "fermi_level_above_the_conduction_band_bottom_eV": {"300 K": [0.02, 0.16, 0.39, null], "600 K": [-0.04, 0.13, 0.36, null], "900 K": [-0.14, 0.06, 0.31, null]}, "conductivity_mass_in_electron_masses": {"300 K": [0.1, 0.12, 0.2, null], "600 K": [0.12, 0.13, 0.21, null], "900 K": [0.14, 0.16, 0.22, null]}, "seebeck_mass_in_electron_masses": {"300 K": [0.097, 0.11, 0.55, null], "600 K": [0.11, 0.14, 0.54, null], "900 K": [0.18, 0.23, 0.6, null]}, "highest_power_factor_over_relaxation_time_1e10_W_per_m_K2_s": {"300 K": 11, "600 K": 39, "900 K": 77}, "doping_at_that_power_factor_per_cm3": {"300 K": 3e+20, "600 K": 4e+20, "900 K": 4e+20}, "seebeck_coefficient_at_that_power_factor_microvolt_per_K": {"300 K": -55, "600 K": -100, "900 K": -131}, "with_a_coefficient_of_at_least_100_microvolt_per_K": {"highest_power_factor_over_relaxation_time_1e10_W_per_m_K2_s": {"300 K": 1.2}, "doping_at_that_power_factor_per_cm3": {"300 K": 3e+18}, "seebeck_coefficient_at_that_power_factor_microvolt_per_K": {"300 K": -132}}, "gap_of_these_bands_eV": 1.54}, "structure": {"cell": {"a": 5.582, "c": 11.331}, "sites": [["Ga", "8d", 0.2438, 0.25, 0.125], ["Ge", "4a", 0, 0, 0], ["S", "4b", 0, 0, 0.5]], "relaxed_in": "r²SCAN", "starting_structure": "a calculated one from the Alexandria database"}, "ground_state": {"method": "r²SCAN", "program": "dft", "energy_above_hull_meV_per_atom": 11, "magnetic_order": "none"}, "notes_on_the_results": {"notes": ["The bands are r²SCAN's, corrected by a fit to HSE06's own levels at 40 k-points. Near the edges the fit misses a point that is left out of it by about 3 meV, on average.", "The bands have a gap of 1.54 eV, against a gap of 1.16 eV in r²SCAN with spin–orbit coupling.", "Within 0.3 eV of their bottom, the conduction bands have minima at Γ (one valley).", "The undoped values hang on the gap, and the coefficient above all on the assumption that electrons and holes have the same relaxation time. At 900 K they hold only for a perfect crystal, since a real one's defects can outnumber so few carriers. At 900 K the coefficient can be tens of μV/K off, since the sums count no state over 18 kT from the Fermi level. At 300 and 600 K the gap is too wide for the sums to give them.", "A null Seebeck coefficient at one doping is where the Fermi level would lie over 0.5 eV beyond the gap, which wasn't calculated.", "The highest power factor is sought among the dopings of 10¹⁷ to 10²¹ per cm³ that give the coefficient the carriers' own sign, and leave the Fermi level within 0.5 eV of the gap. At 300, 600 and 900 K it is still rising at one of those limits. At 300 K its coefficient is under 100 μV/K in size, so the carriers' own conduction of heat would leave a poor thermoelectric."], "on_the_method": {"known_error": "In our only tests with gaps over 1 eV in r²SCAN, on three oxides and TiCoSb, whose gaps reach 2.2 eV, it fell short of all 14 measured coefficients, typically by a third."}}, "run_times": {"this_property": ["r²SCAN+SOC single point with band energies, 5 runs (8 atoms, 75 k-points): from 11 s (bands at 16 k-points) to 30 s (bands at 83 k-points) on 16 vCPUs (AMD EPYC), summing to 1.9 min.", "r²SCAN+SOC single point with band energies (8 atoms, 75 k-points, bands at 6 k-points): 22 s on 4 vCPUs (AMD EPYC).", "Gaussian-process model of a hybrid's correction to the bands, 3 runs: 2 to 3 s each on 4 vCPUs (AMD EPYC), summing to 7 s.", "HSE06+SOC single point with band energies, 2 runs (8 atoms, 3×3×3 k-mesh, light settings): 2.3 min (bands at 15 k-points) and 3.2 min (bands at 19 k-points) on 16 vCPUs (AMD EPYC).", "BoltzTraP2, band interpolation and Boltzmann transport (8 atoms, 14 bands, 294 irreducible k-points): 19 s on 4 vCPUs (AMD EPYC).", "BoltzTraP2, band interpolation and search for valleys (8 atoms, 14 bands, 294 irreducible k-points): 16 s on 4 vCPUs (AMD EPYC).", "Together these used 2.0 vCPU-hours."]}}